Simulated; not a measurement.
{"title": "Selective deposition: the packing of a layer of BuPO₃H₂ [butylphosphonic acid] on amorphous HfO₂ with 6.7 OH per nm²", "series": [{"series": "Selective deposition: a layer of BuPO₃H₂ [butylphosphonic acid] on each surface", "what_changes": "the surface"}, {"series": "Selective deposition: a layer of each inhibitor on amorphous HfO₂ with 6.7 OH per nm²", "what_changes": "the inhibitor"}], "layer": "a layer of PC₄H₁₀O₃ from BuPO₃H₂, held by O–Hf bonds, in place of some of the face's OH", "equation": "BuPO₃H₂ + OH* → PC₄H₁₀O₃* + H₂O", "notation": "A star marks what is bound to the surface.", "method": {"slab": "The slab was cut from a glass that the learned potential PET-MAD-S 1.6 quenched from the melt, and that r²SCAN+rVV10 relaxed to zero stress. Its lower part is held, and carries three split water molecules. That potential placed the water, and annealed the slab, and r²SCAN+rVV10 then chose among several forms. For this record DFT relaxed all but the 49 held atoms of the slab's 105 (Hf₂₈H₁₄O₆₃), in a periodic cell of 11.05 by 10.82 Å at 92° (1.19 nm²) that is 35 Å high.", "dft": "Plane-wave PAW DFT, with a cutoff of 540 eV (around which the plane waves fade out), the Γ point alone, Gaussian smearing of 0.01 eV and a dipole correction. Each gas is one molecule in a box, at the same cutoff. Structures were converged on r²SCAN+rVV10's own forces, nearly always to 0.04 eV/Å, and to 0.1 unless a doubt says otherwise, by our optimiser, in which a learned potential only chooses the next point. Each energy is then a single point with a search for lower electronic states, magnetic ones included. The values in HSE06-D3(BJ), optB88-vdW, rev-vdW-DF2 and ωB97M-V are such single points on r²SCAN+rVV10's structures, and not those methods' own minima or saddles.", "form": "Its form is the product of a first reaction on the clean face: condensation of its O–H with the face's O–H group. Our rule on r²SCAN+rVV10's rates picked it as the likeliest to last, of the forms that were calculated.", "search": "Molecules were added one at a time, from 405 starts in all, which the potential PET-MAD (PET-MAD-S 1.6, learned from r²SCAN without spin), with D3(BJ) added, relaxed and ranked. In that search each took the lowest site that was left, and the earlier ones kept theirs, though DFT may have preferred other sites at each coverage. The best were also annealed from 450 K with a second learned potential. At each listed coverage DFT took a few steps from the best few of each search, and relaxed the lowest. A lower packing may exist.", "lower_forms": "In r²SCAN+rVV10, the search for a precursor's reactions on this layer found the cell with 3 molecules 0.05 eV lower, the cell with 4 molecules 0.42 eV lower and the layer with a hole 0.20 eV lower. DFT relaxed each such form, in which molecules or protons have moved. The energies below are the lowest forms', but the structures, their other properties and the run times are the first search's."}, "known_errors": ["This method's transition states missed our check against measurements: r²SCAN+rVV10 put 18 of 19, mostly of small molecules on silicon and metals, lower against the gas than experiments do, and was off by 0.38 eV on average (76% of their mean size, or 3.7 decades in a rate at 250 °C), and rev-vdW-DF2 by 0.30 eV (59%). A second check judged r²SCAN+rVV10's mean errors by pass marks that we fixed beforehand. Its measurements are mostly of small molecules, and its desorptions mostly of weakly bound ones, near 200 K. The 55 free-energy barriers to desorption from metals were 22% off, mostly too high, which passes, but is no better than guessing one value for all (rev-vdW-DF2 was 30% off, mostly too low, and misses). Without Au and Ag r²SCAN+rVV10's error is 32%, which would miss. The 31 on bare oxides and graphite were 18% off, which passes (rev-vdW-DF2 was 29% off, and misses). The 20 prefactors of desorption were 1.5 decades off, mostly too high, which only just passes, but is no better than guessing one value for all. The 16 free-energy barriers to a first reaction on metals were 26% off, mostly too low, which misses (rev-vdW-DF2 was 26% off, mostly too low, and misses). The 14 free-energy barriers to a layer's decomposition on metals were 51% off, mostly too high, which misses, and is no better than guessing one value for all (rev-vdW-DF2 was 50% off, and misses). The worst was four times too high, in a perfect layer that left its fragments no free site, and 3 more layers gave no value. The 10 chances that a precursor reacts at a collision were 4.2 decades off, too high in 8, which misses, and is no better than guessing one value for all (rev-vdW-DF2 was 4.0 decades off, too high in 8, and misses). About half of those references are our estimates from the dose that saturates a face, whereas the calculation is for its best site. The 12 chances that H₂ or CH₄ reacts at a collision with a metal were 1.6 decades off, too high in 12, which passes (rev-vdW-DF2 was 1.0 decades off, too high in 10, and passes). The 43 full layers' densities were 27% off, which misses. On metals the outcome was right for 42 of 43 molecules that react on heating, and 18 of 27 that leave whole, which misses. Another 5 of its slowest cases hadn't ended. No rate was checked for a precursor of Mo, Ru or Hf, on a native oxide, or for any precursor on a layer.", "Of 30 random early layers that were searched again, twice as hard and from another seed, 28 (nine on conductors) were compared in r²SCAN+rVV10, as the other two had since been given another form. The full layer's count changed in 10 (36%), by one molecule in seven and by two in three, so its density is rough. At the same coverage the mean energy of adding moved by 0.05 eV on average (4% of its mean size), either way. The first molecule's moved by over 0.1 eV in five, and by 0.69 eV (32%) at most.", "This is one patch of 1.2 nm² of one glass, whose sites differ from each other and from other patches'.", "Every molecule takes one form, that of the first on the clean face, and counts only if it lies about as close to the face as that. Later reactions, such as further bonds to the face or cross-links, are left out, as are the barriers to adding each molecule. The cell holds a whole number of molecules, so the density comes in steps of 0.84 per nm². A real layer has disorder and gaps that so small a cell can't show.", "Energies are electronic ones, extrapolated to no smearing, with no zero-point, thermal or entropy terms and no spin–orbit coupling. They hold for this slab and coverage, and the slab's size wasn't varied for this case.", "These are calculated steps on ideal slabs, and no forecast of whether or where a film grows, even where the methods agree. A rule that we built on such steps called 22 of 50 published cases of selective deposition rightly (44%), where always saying “no selectivity” gets 25."], "doubts": ["Some of these results are doubtful; see the notes after them."], "coverages": {"about": "An energy of adding is the equation's, for each molecule that was added since the row before, and is negative where that is favourable. Heights are those of each molecule's top atom above the clean face's four highest heavy atoms. The hidden share and the widest opening (a circle's diameter) are of the molecules' van der Waals spheres, seen from straight above. The spacing is the mean distance to the nearest molecule's foot. Charges are Bader's, for each molecule's largest fragment. All but the energies are r²SCAN+rVV10's.", "in_order": [{"molecules": 0, "per_nm2": 0.0, "protons_on_the_face": {"O–H": 8}, "dipole_e_Å": 0.45, "levels_from_the_vacuum_eV": {"highest_filled": -5.68, "lowest_empty": -1.4}}, {"molecules": 1, "per_nm2": 0.8, "energy_of_adding_eV": {"r²SCAN+rVV10": -2.15, "rev-vdW-DF2": -1.81, "optB88-vdW": -2.03, "HSE06-D3(BJ)": -2.25, "ωB97M-V": -2.28}, "bonds_to_the_face": {"O–Hf": {"for_each_molecule": 2.0, "mean_Å": 2.04}}, "hydrogen_bonds": {"the face's O–H to its O": {"for_each_molecule": 1.0, "mean_Å": 1.46}}, "formulas_after_protons_moved": {"PC₄H₉O₃": 1}, "heights_Å": [3.1], "spacing_Å": 10.8, "hidden_share": 0.34, "widest_opening_Å": 7.4, "charge_e": -1.45, "protons_on_the_face": {"O–H": 8}, "dipole_e_Å": 0.47, "levels_from_the_vacuum_eV": {"highest_filled": -5.68, "lowest_empty": -1.39}}, {"molecules": 2, "per_nm2": 1.7, "bonds_to_the_face": {"O–Hf": {"for_each_molecule": 2.5, "mean_Å": 2.18}}, "hydrogen_bonds": {"the face's O–H to its O": {"for_each_molecule": 1.5, "mean_Å": 1.99}}, "formulas_after_protons_moved": {"PC₄H₉O₃": 1, "PC₄H₁₀O₃": 1}, "heights_Å": [2.9, 3.1], "spacing_Å": 4.9, "hidden_share": 0.66, "widest_opening_Å": 4.2, "charge_e": -1.08, "protons_on_the_face": {"O–H": 7}, "dipole_e_Å": 0.25, "levels_from_the_vacuum_eV": {"highest_filled": -5.97, "lowest_empty": -1.71}}, {"molecules": 3, "per_nm2": 2.5, "bonds_to_the_face": {"O–Hf": {"for_each_molecule": 2.3, "mean_Å": 2.19}}, "hydrogen_bonds": {"the face's O–H to its O": {"for_each_molecule": 1.0, "mean_Å": 1.98}, "its O–H to the face's O": {"for_each_molecule": 0.3, "mean_Å": 1.71}}, "formulas_after_protons_moved": {"PC₄H₉O₃": 1, "PC₄H₁₀O₃": 2}, "heights_Å": [2.7, 4.1, 5.4], "spacing_Å": 4.7, "hidden_share": 0.84, "widest_opening_Å": 3.4, "charge_e": -0.98, "protons_on_the_face": {"O–H": 6}, "dipole_e_Å": 0.43, "levels_from_the_vacuum_eV": {"highest_filled": -5.75, "lowest_empty": -1.42}}, {"molecules": 4, "per_nm2": 3.3, "is": "the full layer", "energy_of_adding": "In r²SCAN+rVV10 it's -1.21 eV between the first search's packings, and -1.57 between the lowest forms found. What lowered one of the two cells may lower the other too, so it probably lies between those.", "bonds_to_the_face": {"O–Hf": {"for_each_molecule": 2.0, "mean_Å": 2.19}}, "hydrogen_bonds": {"the face's O–H to its O": {"for_each_molecule": 0.5, "mean_Å": 2.08}, "its O–H to the face's O": {"for_each_molecule": 0.5, "mean_Å": 1.73}}, "formulas_after_protons_moved": {"PC₄H₉O₃": 1, "PC₄H₁₀O₃": 2, "PC₄H₁₁O₃": 1}, "heights_Å": [4.5, 5.1, 5.3, 6.5], "spacing_Å": 4.5, "hidden_share": 0.93, "widest_opening_Å": 1.6, "charge_e": -0.74, "protons_on_the_face": {"O–H": 4}, "dipole_e_Å": 0.36, "levels_from_the_vacuum_eV": {"highest_filled": -5.85, "lowest_empty": -1.53}}, {"molecules": 5, "per_nm2": 4.2, "is": "one more than the full layer", "energy_of_adding": "In r²SCAN+rVV10 it's -0.92 eV between the first search's packings, and -0.50 between the lowest forms found. What lowered one of the two cells may lower the other too, so it probably lies between those.", "bonds_to_the_face": {"O–Hf": {"for_each_molecule": 2.0, "mean_Å": 2.2}}, "hydrogen_bonds": {"the face's O–H to its O": {"for_each_molecule": 0.4, "mean_Å": 1.98}, "its O–H to the face's O": {"for_each_molecule": 0.4, "mean_Å": 1.73}}, "formulas_after_protons_moved": {"PC₄H₉O₃": 1, "PC₄H₁₀O₃": 3, "PC₄H₁₁O₃": 1}, "heights_Å": [5.4, 5.4, 5.7, 6.0, 7.4], "spacing_Å": 3.9, "hidden_share": 0.94, "widest_opening_Å": 1.4, "charge_e": -0.73, "protons_on_the_face": {"O–H": 3}, "dipole_e_Å": 0.24, "levels_from_the_vacuum_eV": {"highest_filled": -5.95, "lowest_empty": -1.69}}]}, "full_layer": {"criterion": "By our own criterion the layer is full once further molecules would each gain over 1.2 eV less than the first, on average. That includes 0.2 eV, as its first molecule lies deeper than in the separate calculation on the clean face. The rest is, roughly and within bounds of our own, how much more weakly a molecule could bind and still be taken up and stay at 200 °C.", "molecules": 4, "per_nm2": 3.3, "count_by_each_method_among_the_listed_coverages": {"r²SCAN+rVV10": 4, "rev-vdW-DF2": 4, "optB88-vdW": 4, "HSE06-D3(BJ)": 4, "ωB97M-V": 4}}, "values": [{"quantity": "the energy of adding the first molecule", "eV": {"r²SCAN+rVV10": -2.15, "rev-vdW-DF2": -1.81, "optB88-vdW": -2.03, "HSE06-D3(BJ)": -2.25, "ωB97M-V": -2.28}, "agreement": "The slab's 5 methods with dispersion agree on the sign, and span 0.47 eV, or 22% of r²SCAN+rVV10's value."}, {"quantity": "the mean energy of adding a molecule, up to the full layer", "eV": {"r²SCAN+rVV10": -1.89, "rev-vdW-DF2": -1.66, "optB88-vdW": -1.91, "HSE06-D3(BJ)": -2.05, "ωB97M-V": -2.02}, "agreement": "The slab's 5 methods with dispersion agree on the sign, and span 0.39 eV, or 21% of r²SCAN+rVV10's value."}], "structure": {"about": "The full layer as r²SCAN+rVV10 relaxed it, in Å, without the hydrogens on carbon. The vacuum lies along +z.", "cell_in_the_plane": [[11.05, 0.0], [-0.3, 10.82]], "molecules": ["C 3.03 4.21 23.23; C 2.23 4.82 22.09; C 3.12 5.14 20.89; C 2.36 5.80 19.74; P 3.44 6.27 18.40; O 2.60 6.97 17.33; O 4.52 7.23 18.93; O 4.07 4.98 17.85; H 5.96 6.85 19.24", "C 1.11 1.20 22.11; C 1.77 1.09 20.75; C 1.11 0.01 19.90; C 1.58 -0.06 18.45; P 3.32 -0.31 18.19; O 4.17 0.95 18.32; O 3.77 -1.39 19.19; O 3.54 -0.67 16.69; H 4.28 -2.29 19.01", "C -4.32 3.74 21.13; C -2.82 3.70 20.88; C -2.50 3.44 19.42; C -1.00 3.39 19.12; P -0.69 2.95 17.41; O 0.79 2.81 17.08; O -1.36 1.49 17.33; O -1.45 3.91 16.51; H -0.92 0.83 16.75", "C 8.35 10.42 22.22; C 7.73 10.91 20.92; C 7.25 9.79 20.00; C 8.41 8.95 19.45; P 7.91 7.51 18.54; O 7.30 7.88 17.20; O 9.21 6.63 18.36; O 6.95 6.69 19.45; H 9.48 6.60 17.40"], "atoms_of_the_face_that_they_are_bonded_to": "Hf 4.95 4.49 16.07; Hf 10.21 5.06 14.68; Hf 2.25 10.08 14.72; Hf 7.41 6.65 15.32; Hf 4.99 1.17 16.32; Hf 1.86 3.31 15.26; Hf 1.93 6.81 15.40"}, "notes_on_the_results": {"doubts": ["A proton moved as the first molecule relaxed, so that its energy is that of PC₄H₉O₃, and not quite its equation's.", "Its first molecule's energy is -2.15 eV in r²SCAN+rVV10, where the separate calculation of its reactions on the clean face gave -1.65, at another site or in another pose or cell."]}, "run_times": ["search for a layer's packing with the learned potential PET-MAD and D3(BJ), 7 runs (123 to 231 atoms): 291 to 1,463 s each on 32 vCPUs (AMD EPYC, Intel Xeon).", "r²SCAN+rVV10 relaxation, with the learned potential PET-MAD choosing the steps, 3 runs (105 to 153 atoms): 38 to 534 s each on 16 vCPUs (AMD EPYC).", "r²SCAN+rVV10 single point, with a search for lower electronic states, 9 runs (105 to 201 atoms): 114 to 523 s each on 16 vCPUs (AMD EPYC, Intel Xeon).", "anneals by molecular dynamics, and relaxations with a learned potential, and not DFT, 6 runs (121 to 201 atoms): 36 to 134 s each on one shared H100.", "r²SCAN+rVV10 start of a relaxation, with the learned potential PET-MAD choosing the steps, 30 runs (121 to 201 atoms): 66 to 288 s each on 16 vCPUs (AMD EPYC, Intel Xeon).", "r²SCAN+rVV10 relaxation of a molecule in the DFT code, with the learned potential PET-MAD choosing the steps, 2 runs (3 to 19 atoms): 34 to 40 s each on 8 vCPUs (AMD EPYC).", "r²SCAN+rVV10 single point of a molecule in the DFT code, with a search for lower electronic states, 2 runs (3 to 19 atoms): 33 to 58 s each on 8 vCPUs (AMD EPYC).", "search for a layer's weakest molecule with the learned potential PET-MAD and D3(BJ) (177 atoms): 105 s on 16 vCPUs (Intel Xeon).", "rev-vdW-DF2 single point, with a search for lower electronic states, 7 runs (105 to 185 atoms): 67 to 114 s each on 16 vCPUs (AMD EPYC).", "optB88-vdW single point, with a search for lower electronic states, 7 runs (105 to 185 atoms): 76 to 127 s each on 16 vCPUs (AMD EPYC).", "HSE06-D3(BJ) single point, with a search for lower electronic states, 7 runs (105 to 185 atoms): 21 to 28 s each on one H200.", "ωB97M-V single point, with a search for lower electronic states, 7 runs (105 to 185 atoms): 43 to 76 s each on one H200.", "rev-vdW-DF2 single point of a molecule in the DFT code, with a search for lower electronic states, 2 runs (3 to 19 atoms): 17 to 37 s each on 8 vCPUs (AMD EPYC).", "optB88-vdW single point of a molecule in the DFT code, with a search for lower electronic states, 2 runs (3 to 19 atoms): 16 to 42 s each on 8 vCPUs (AMD EPYC).", "HSE06-D3(BJ) single point of a molecule in the DFT code, with a search for lower electronic states (19 atoms): 9 s on one H200.", "ωB97M-V single point of a molecule in the DFT code, with a search for lower electronic states (19 atoms): 14 s on one H200.", "HSE06-D3(BJ) single point of a molecule in the DFT code, with a search for lower electronic states (3 atoms): 15 s on 8 vCPUs (AMD EPYC).", "ωB97M-V single point of a molecule in the DFT code, with a search for lower electronic states (3 atoms): 48 s on 8 vCPUs (AMD EPYC)."]}